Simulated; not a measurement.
{"formula": "RbK2CoH6", "space_group": "Fm-3m", "property": "effective masses", "method": {"name": "r²SCAN without spin–orbit coupling or phonons, as the bare bands' conductivity masses, averaged over each edge's carriers at 300 K", "program": "The DFT code and BoltzTraP2 26.3.1"}, "notes": ["The distance to the next band is the least at one k-point, among the states within 0.1 eV of the edge.", "Values are capped at 50 mₑ. A heavier mass is only rough, and the interpolation's noise can make it far too light.", "The remaining notes are on the crystal's structure and ground state.", "The gap in r²SCAN is typically 20 to 30% too narrow, by our tests."], "caution": "Some of these results are doubtful; see the notes after them.", "structure": {"cell": {"a": 8.302}, "sites": [["Rb", "4a", 0, 0, 0], ["K", "8c", 0.25, 0.25, 0.25], ["Co", "4b", 0.5, 0.5, 0.5], ["H", "24e", 0.3137, 0, 0]], "relaxed_in": "r²SCAN", "starting_structure": "a calculated one from the Alexandria database"}, "values": {"electron_mass_mₑ": 0.7, "electron_density_of_states_mass_mₑ": 1.5, "effective_density_of_conduction_states_at_300_K_per_cm3": 4.5e+19, "conduction_bottom_at": "X", "distance_to_the_next_conduction_band_eV": 0.68, "hole_mass_mₑ": "over 50", "hole_density_of_states_mass_mₑ": "over 50", "valence_top_at": "W", "distance_to_the_next_valence_band_eV": 0.0}, "ground_state": {"method": "r²SCAN", "program": "dft", "energy_above_hull_meV_per_atom": 18, "magnetic_order": "none"}, "notes_on_the_results": {"notes": ["The valence band comes within 0.02 eV of its top at X too.", "Holes, whose edge lies at W: 79 mₑ in all directions. Their band comes within 0.02 eV of that edge at X, where the gap counts as direct. Their density-of-states mass, with all bands and valleys, is 73 mₑ. At the edge's own wavevector, the next band lies 0.05 eV lower. Among the states within 0.1 eV of the edge, that vertical distance falls to zero.", "The gap of these bands, 2.65 eV, is well under HSE06's with spin–orbit coupling, 4.54, but HSE06 can overstate the gaps of such compounds, so either may be the nearer."], "on_the_method": {"known_error": "We have no test on bands as narrow as its holes', whose masses depend strongly on the functional, and whose real carriers often hop as small polarons."}}, "run_times": {"this_property": ["r²SCAN single point with band energies, 4 runs (10 atoms, 4×4×4 k-mesh): from 6 s (bands at 20 k-points) to 17 s (bands at 86 k-points) on 4 vCPUs (Intel Xeon), summing to 45 s.", "r²SCAN single point with band energies, 2 runs (10 atoms, 4×4×4 k-mesh, bands at 320 k-points): 13 to 16 s each on 16 vCPUs (Intel Xeon).", "BoltzTraP2, band interpolation and Boltzmann transport (10 atoms, 5 bands, 196 irreducible k-points): 8 s on 4 vCPUs (Intel Xeon).", "Together these used 11 vCPU-minutes."]}}